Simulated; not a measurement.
{"formula": "CaMgP2O7", "space_group": "P-1", "property": "point defect", "of": {"defect": "Ca on Mg's site"}, "method": {"name": "HSE06 supercell at one k-point, with the atoms held where r²SCAN left them after a search in PBEsol, and corrected for its size", "program": "VASP 6.6.1, with our DFT code for the band gap and the permittivities, and pydefect 0.10.1 for the correction"}, "notes": ["Charges from +2 to −2 were calculated, in a supercell of 88 atoms whose images lie 9.5 Å apart. There, at one mean-value k-point, away from Γ, VASP relaxed 17 defect structures with PBEsol, and then, with r²SCAN, the best at each charge that the defect held. A relaxation stops, often at its first step in the second functional, once it is predicted to gain under 4 meV more in the first or 8 meV in the second, and that gain is counted. One that runs out of steps may have up to 50 meV left. The size correction (after Kumagai and Oba) uses a static permittivity of 6.8 to 10.7 by axis.", "An electron that might trap itself beside it wasn't sought.", "The remaining notes are on the crystal's structure and ground state.", "The gap in r²SCAN is typically 20 to 30% too narrow, by our tests."], "caution": "Some of these results are doubtful; see the notes after them.", "values": {"stable_charges": null, "transition_levels": null}, "structure": {"cell": {"a": 6.437, "b": 6.531, "c": 6.622, "alpha": 66.14, "beta": 87.03, "gamma": 82.52}, "sites": [["Ca", "2i", 0.14, 0.2313, 0.3203], ["Mg", "2i", 0.3512, 0.4017, 0.7251], ["P", "2i", 0.142, 0.7307, 0.2493], ["P", "2i", 0.3709, 0.8615, 0.8276], ["O", "2i", 0.029, 0.3949, 0.7828], ["O", "2i", 0.066, 0.8838, 0.3631], ["O", "2i", 0.2195, 0.8947, 0.0169], ["O", "2i", 0.2716, 0.7066, 0.7534], ["O", "2i", 0.3283, 0.5542, 0.3646], ["O", "2i", 0.3743, 0.1023, 0.6575], ["O", "2i", 0.4158, 0.244, 0.063]], "relaxed_in": "r²SCAN", "starting_structure": "a guess, made by putting other elements into another crystal's structure, and relaxing or resizing it with learned potentials"}, "ground_state": {"method": "r²SCAN", "program": "our DFT code", "energy_above_hull_meV_per_atom": 0, "magnetic_order": "none"}, "notes_on_the_results": {"notes": ["VASP then ran HSE06 on four of the defect's structures and on the perfect cell, with the atoms held. Those are the states that were stable in r²SCAN or might become so, and the hybrid hasn't tested any other charge. The valence-band top is the perfect cell's highest level, moved by r²SCAN's step from its k-point to the true top, and the gap of 7.2 eV is HSE06's by our DFT code.", "Its levels in HSE06 aren't settled, since the study in r²SCAN, with self-interaction taken out, traps a hole on it, and the hybrid binds it less than that study does, and by under 0.6 eV if at all, on a structure from that study.", "Counting from the valence-band top, the study from r²SCAN's energies, in the same gap, has (+1/0) at 1.10 eV; (0/−2) at 5.92 eV. That study's energy at a charge of +1 isn't plain r²SCAN's, whose self-interaction tends to spread a carrier. The trapped hole's energy is taken from its orbital, as calculated in the same structure without that carrier. Not all of that study's levels are settled.", "These further numbers aren't settled. By HSE06's own states, at +1, 0, −1 and −2, (+1/0) lies 0.24 eV above the valence-band top, and (0/−2) lies 1.19 eV below the conduction-band bottom."], "on_the_method": {"known_error": "This sort of defect wasn't checked systematically, but donors' levels deeper than 0.1 eV were 0.3 eV from measured ones on average, and anion vacancies' 0.5 eV."}}, "run_times": {"this_property": ["Our DFT code, r²SCAN single point (22 atoms, 48 k-points): 14 s on 4 vCPUs (AMD EPYC).", "Our DFT code, HSE06 single point with band energies (22 atoms, 3×3×3 k-mesh, bands at 1 k-point): 82 s on 16 vCPUs (AMD EPYC).", "Our DFT code, r²SCAN single point with band energies (22 atoms, 80 k-points, bands at 4 k-points): 12 s on 16 vCPUs (AMD EPYC).", "Our DFT code, r²SCAN DFPT Γ-point phonons, permittivity and Born charges with their ground state (22 atoms, 48 k-points, further k-points of its own for the field's response): 58 s on 16 vCPUs (AMD EPYC).", "pydefect, finite-size charge corrections, 25 runs: 2 to 7 s each on 4 vCPUs, summing to 76 s.", "Its runs, timed or not, include those on the perfect crystal, and the semilocal search for the defect's structures."]}}